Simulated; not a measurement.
{"formula": "SrLaAuTe3", "space_group": "Cmcm", "property": "Mössbauer parameters", "of": {"nucleus": "197Au"}, "method": {"name": "r²SCAN+rVV10", "program": "dft", "known_error": "Those of linear gold(I) were 11 to 38% too small, and those of square-planar gold(III) up to 1.9 mm/s off, most of all where the measured one is near zero."}, "notes": ["Spin–orbit coupling is left out, which can move the gradients at and beside Au and Te. In our tests it moved some heavy elements' by next to nothing, and Bi's in Bi₂Se₃ by over half.", "Where the asymmetry is near 1, the signs and Vzz's axis say little.", "The remaining notes are on the crystal's structure and ground state.", "Without spin–orbit coupling, a narrow gap in r²SCAN+rVV10 of a compound of Sb, Te, Hg or Tl can be too wide as well as too narrow.", "With spin–orbit coupling a gap in r²SCAN+rVV10 is usually too narrow, so it needn't be nearer the real one than the gap without."], "structure": {"cell": {"a": 4.455, "b": 14.752, "c": 11.721}, "sites": [["Sr", "4c", 0, 0.2403, 0.25], ["La", "4a", 0, 0, 0], ["Au", "4c", 0, 0.5307, 0.25], ["Te", "4c", 0, 0.9113, 0.25], ["Te", "8f", 0, 0.3514, 0.5661]], "relaxed_in": "r²SCAN+rVV10", "starting_structure": "a calculated one from the Alexandria database"}, "values": {"sites": {"Au": {"isomer_shift_mm_per_s": null, "quadrupole_splitting_mm_per_s": -0.81, "Vzz_1e21_V_per_m2": -6.81, "asymmetry": 0.88, "Vzz_axis": "along c"}}}, "ground_state": {"method": "r²SCAN+rVV10", "program": "dft", "energy_above_hull_meV_per_atom": 45, "magnetic_order": "none"}, "notes_on_the_results": {"notes": ["The parameters are for atoms at rest. Velocities are for the γ ray of 77.3 keV. The splitting has the sign of eQVzz, for the ground level's tabulated quadrupole moment Q of +547 mb (Stone, IAEA, INDC(NDS)-0833, 2021).", "At Au the isomer shift comes out as −0.52 mm/s.", "By Löwdin's projections in the DFT code, Au's d orbitals hold 9.76 electrons, and dxy + dx²−y² − (dxz + dyz)/2 − dz² is +0.02, with z along the axis of Vzz. These counts move charge from anions to cations, so they compare only between sites with like neighbours, and to about 0.03 electron. A positive imbalance makes Vzz more positive, but uneven p orbitals, which aren't counted, often outweigh it.", "The isomer shift is against a source in Pt, from the density at the nucleus by a straight line that is fitted to the measured shifts of 12 sites. It misses those by nearly a fifth of their range, so the shift isn't given as a value."]}, "run_times": {"this_property": ["r²SCAN+rVV10 single point with electric field gradients (12 atoms, 120 k-points): 70 s on 4 vCPUs (Intel Xeon).", "r²SCAN+rVV10 single point (12 atoms, 120 k-points): 50 s on 4 vCPUs (AMD EPYC).", "Together these used 8.0 vCPU-minutes."]}}